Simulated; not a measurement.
{"formula": "Mg14CoFeO16", "space_group": "P4/mmm", "property": "altermagnetism and spin splitting", "method": {"name": "r²SCAN+U (U = 2.3 eV on Co and 2.5 eV on Fe)", "program": "dft", "known_error": "Its classing of a given order agreed with a second analysis for all 137 antiferromagnets in our tests, so it is as sure as the calculated order and structure."}, "notes": ["In the calculated order, spins are opposed in all of the Co–Co pairs at 4.20 Å and in all of the Fe–Fe pairs at 4.20 Å. The real crystal's pattern can be another.", "The remaining notes are on the crystal's structure and ground state.", "In our tests on oxides, the gap in r²SCAN with a U missed measured ones by 0.5 eV on average, and was about as often too wide as too narrow.", "r²SCAN+U can choose the wrong magnetic order, or give one to a crystal that really has none."], "caution": "The crystal's structure or ground state is in some doubt; see the notes after the results.", "values": {"is_altermagnet": false, "largest_spin_moment_within_a_sphere_μB": 3.43}, "structure": {"cell": {"a": 8.451, "c": 4.203}, "sites": [["Mg", "2e", 0, 0.5, 0.5], ["Mg", "4k", 0.25, 0.25, 0.5], ["Mg", "4l", 0.2495, 0, 0], ["Mg", "4n", 0.2473, 0.5, 0], ["Co", "1b", 0, 0, 0.5], ["Fe", "1d", 0.5, 0.5, 0.5], ["O", "1a", 0, 0, 0], ["O", "1c", 0.5, 0.5, 0], ["O", "2f", 0, 0.5, 0], ["O", "4j", 0.2502, 0.2502, 0], ["O", "4m", 0.2523, 0, 0.5], ["O", "4o", 0.2441, 0.5, 0.5]], "relaxed_in": "r²SCAN+U (U = 2.3 eV on Co and 2.5 eV on Fe)", "starting_structure": "a calculated one from the Materials Project"}, "ground_state": {"method": "r²SCAN+U", "program": "dft", "energy_above_hull_meV_per_atom": 11, "magnetic_order": "antiferromagnetic"}, "notes_on_the_results": {"notes": ["It isn't an altermagnet, since a translation takes one spin's atoms to the other's, which makes the two spins' bands the same at every k-point. None of the orders that were searched is one.", "The remaining notes are on the crystal's structure and ground state.", "The lowest calculated mixture of competing phases rests on the fitted energy of Co, with which that metal's compounds are usually off by 0.1 eV for each of its atoms, and seldom by over 0.3. Alloys and other metal-rich compounds of Co are left out in r²SCAN+U, and one of them might lower the mixture."]}}